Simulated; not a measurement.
{"formula": "ScZr3Co4", "space_group": "Pmmm", "property": "magnetic moments under pressure", "method": {"name": "r²SCAN, from cells of slightly less and more volume with the shape and atoms relaxed, at 0 K", "program": "dft", "known_error": "In our tests of r²SCAN on three strongly magnetic metals, the net moment's fall with pressure was within 12% of the measured one in two of them, but three times too small in YFe₂, and in 29 crystals whose d ln m/d ln V was 1 or more, another meta-GGA found no magnetic order in half, and typically differed by a factor of two in the rest."}, "notes": ["The remaining notes are on the crystal's structure and ground state.", "r²SCAN puts the magnetic metals Cr, Fe and Co too low in energy beside many of their compounds, so one that has been made can seem unstable, most of all where that element is among its competing phases.", "r²SCAN can give a metal moments that are too large, or that the real one lacks, and can choose the wrong order."], "values": {"log_moment_slope_with_log_volume": 1.53, "hydrostatic_bulk_modulus_GPa": 128}, "structure": {"cell": {"a": 3.194, "b": 4.519, "c": 9.041}, "sites": [["Sc", "1a", 0, 0, 0], ["Zr", "1c", 0, 0, 0.5], ["Zr", "2r", 0, 0.5, 0.2455], ["Co", "1f", 0.5, 0.5, 0], ["Co", "1h", 0.5, 0.5, 0.5], ["Co", "2s", 0.5, 0, 0.2543]], "relaxed_in": "r²SCAN", "starting_structure": "a calculated one from the Alexandria database"}, "ground_state": {"method": "r²SCAN", "program": "dft", "energy_above_hull_meV_per_atom": 1, "magnetic_order": "ferromagnetic"}, "notes_on_the_results": {"notes": ["With 2% less and more volume (steps of 0.02 in ln V), and the shape and atoms relaxed, in the same magnetic order, the pressure changes by +2.65 and −2.45 GPa, which is a bulk modulus of 128 GPa. Each 1% of volume changes a by 0.34%, b by 0.33% and c by 0.34%.", "The integral of the spin density's size, which is 1.03 μB per atom, changes by −3.07% when squeezed and by +3.03% when stretched, so d ln m/d ln V is 1.53. The net moment changes by −0.006 and +0.006 μB per formula unit."]}, "run_times": {"this_property": ["r²SCAN relaxation in a fixed cell, 6 runs (8 atoms, 640 k-points, spin-polarised): from 11 s (1 step) to 28 s (3 steps) on 16 vCPUs, summing to 1.9 min."]}}